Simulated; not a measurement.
{"formula": "PaRu2Au", "space_group": "P4/mmm", "property": "optical response and colour of a metal", "method": {"name": "r²SCAN", "program": "dft", "known_error": "In our tests on 21 metals, its reflectance near 633 nm missed the measured one by 4 percentage points in the median, but by 19 to 28 in copper, TiN and AuAl₂, and in an earlier test by 38 in VN."}, "notes": ["The spectrum is that of independent particles, without local fields or spin–orbit coupling. The free electrons' damping isn't calculated, but taken as 0.1 eV. The transitions between bands are smeared by 0.1 eV, and their lifetimes, which would smooth peaks and dips, are left out.", "A reflectance is a flat surface's at normal incidence, and the colour is that of its mirror reflection in daylight. They and ε are means over polarisations. The film is free-standing and has that mean ε, and the sunlight is AM1.5G. The sphere is far smaller than the wavelength, and a value for a range is a mean over photon energy. The dip is the lowest clear local minimum from 390 to 750 nm, and its place is only rough.", "r²SCAN puts the filled d bands of Au too high, so any transitions from them begin too low, in a true metal by some tenths of an eV. These are the figures of the magnetic order that is given, and can change much with that order. The plasma energy and colour can be far off if the moments are false. Correlation, which makes the electrons of a narrow f band heavier, is left out, so the real plasma energies are probably lower. r²SCAN misplaces the f levels of Pa, so the transitions from or to them are unreliable.", "The lowest plasmon is taken as the first energy at which ε₁ rises through zero with an ε₂ under 2, or under 5 if that zero is sharp. The strongest peak of energy loss can lie far higher. Over 8 eV ε₁ often grazes zero, so the plasmon can be many eV wide, and another zero could have counted. Its energy hasn't been tested against measurement.", "The remaining notes are on the crystal's structure and ground state.", "Few compounds of Pa have been made, so a missing competing phase is likelier than usual.", "DFT can miss strong correlation in the 5f bands of protactinium, so the real states at the Fermi level may be quite different.", "The magnetic orders were compared without spin–orbit coupling, which is strong on Ru, and can change which is lowest."], "caution": "The crystal's structure or ground state is in some doubt; see the notes after the results.", "structure": {"cell": {"a": 4.245, "c": 3.802}, "sites": [["Pa", "1a", 0, 0, 0], ["Ru", "2e", 0, 0.5, 0.5], ["Au", "1c", 0.5, 0.5, 0]], "relaxed_in": "r²SCAN", "starting_structure": "a calculated one from the Open Quantum Materials Database"}, "values": {"unscreened_plasma_energy_of_free_electrons_eV": 5.51, "least_unscreened_plasma_energy_over_polarisations_eV": 4.85, "polarisation_of_plasmon_and_onset": "across c", "lowest_plasmon_eV": 14.11, "interband_onset_eV": null, "reflectance_percent": {"450 nm": 46, "550 nm": 50, "633 nm": 51, "650 nm": 51}, "permittivity_at_633_nm": {"ε1": 6.8, "ε2": 21}, "dip_in_reflectance": {"wavelength_nm": 460, "reflectance_percent": 45}, "interband_ε2": {"0.5 eV": 23, "0.75 eV": 36, "1 eV": 31, "1.25 eV": 26, "1.5 eV": 23, "2 eV": 20, "3 eV": 23, "5 eV": 16}, "colour_CIELAB": {"L*": 76, "a*": 0, "b*": 3, "C*": 3}, "sunlight_absorbed_by_an_opaque_piece_percent": 43, "daylight_through_a_10_nm_film_percent": 22, "width_of_hyperbolic_range_eV": 0.0, "absorption_of_a_small_sphere_in_water_um2_per_um3": {"400 to 700 nm": 9.7, "700 to 1350 nm": 5.2}, "mean_interband_ε2_from_800_to_2500_nm": 28}, "ground_state": {"method": "r²SCAN", "program": "dft", "energy_above_hull_meV_per_atom": 0, "magnetic_order": "ferromagnetic"}, "notes_on_the_results": {"notes": ["The free electrons' plasma energy is 5.51 eV (5.8 across c and 4.9 along c). The plasmon is given for light polarised across c, where the crystal conducts best. That polarisation's ε₁ first rises through zero at 1.46 eV, but with an ε₂ of 24 that is too damped to count as a plasmon. The lowest zero that is sharp, or has little loss, is the plasmon at 14.11 eV.", "Up to 8 eV, the mean ε₂ of the transitions between bands has local peaks of 36 at 0.8 eV and 27 at 3.9 eV. For light polarised across c, the ε₂ of the transitions between bands is already over 1 at 0.3 eV, the lowest energy that is looked at, so no onset is given. A clear window, in which it stays under 1 just above the plasmon, is looked for only where the plasmon lies under 5 eV.", "Between 0.5 and 5 eV, a small sphere of it in water absorbs with its most prominent peak at 2.60 eV, where its cross-section for each volume is 12 μm² per μm³ and ε is 4.6 + 15i for the polarisation that absorbs most. By 5 eV that cross-section has risen further, to 34. The sphere's plasmon needs ε₁ near −3.5 and a small ε₂.", "From 0.79 eV to 1.45 eV, ε₁ is negative for one polarisation and positive for another, and that is the widest of several such stretches. But to count as hyperbolic it has to be larger in size than ε₂ in both, and no such range is 0.05 eV wide. Within that stretch it comes nearest at 1.28 eV, where ε is −3.8 + 26i across c and 4.1 + 29i along c.", "The remaining notes are on the crystal's structure and ground state.", "DFT often gives a metal weak moments that the real one lacks, so this one's may not be real."]}, "run_times": {"this_property": ["r²SCAN single point with independent-particle optics (4 atoms, 2,904 k-points, 43 empty bands, k·p interpolation between the k-points, spin-polarised): 45 min on 4 vCPUs (Intel Xeon)."]}}